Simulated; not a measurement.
{"formula": "InGa7O12", "space_group": "P-1", "property": "refractive index and optical absorption", "method": {"name": "r²SCAN by independent particles, moved to HSE06's gap, without excitons, local fields, phonons or spin–orbit coupling", "program": "dft", "known_error": "In our tests on 54 crystals with direct gaps over 1.2 eV, it missed the refractive index measured below the gap by 3% on average, while Abbe numbers were about a quarter too high, and absorption near the edge was often only half the measured."}, "notes": ["The onsets share the error of HSE06's gap. In our tests on 31 oxides and halides of Zn, Cd, Ga, In, Ge, Sn or Sb, HSE06's gap was nearly always narrower than the measured one, by 0.55 eV on average.", "The remaining notes are on the crystal's structure and ground state.", "The gap in r²SCAN is typically 20 to 30% too narrow, by our tests."], "structure": {"cell": {"a": 7.648, "b": 7.747, "c": 8.508, "alpha": 72.23, "beta": 75.52, "gamma": 67.08}, "sites": [["In", "2i", 0.0227, 0.2895, 0.2882], ["Ga", "2i", 0.0923, 0.0959, 0.7071], ["Ga", "2i", 0.1645, 0.6662, 0.0469], ["Ga", "2i", 0.2274, 0.4593, 0.4589], ["Ga", "2i", 0.2801, 0.0402, 0.0355], ["Ga", "2i", 0.3498, 0.8414, 0.4509], ["Ga", "2i", 0.4175, 0.4071, 0.7948], ["Ga", "2i", 0.4774, 0.2107, 0.2099], ["O", "2i", 0.0352, 0.3173, 0.536], ["O", "2i", 0.0561, 0.2724, 0.0384], ["O", "2i", 0.1259, 0.8711, 0.1334], ["O", "2i", 0.1369, 0.8988, 0.6093], ["O", "2i", 0.2163, 0.4606, 0.6877], ["O", "2i", 0.2259, 0.4456, 0.2201], ["O", "2i", 0.3023, 0.0197, 0.8104], ["O", "2i", 0.3021, 0.0537, 0.2687], ["O", "2i", 0.3708, 0.6182, 0.8786], ["O", "2i", 0.3724, 0.6361, 0.3702], ["O", "2i", 0.4452, 0.2248, 0.4411], ["O", "2i", 0.4649, 0.1912, 0.973]], "relaxed_in": "r²SCAN", "starting_structure": "an ordered model of a disordered alloy, made by putting other elements into a structure from the Materials Project or the Crystallography Open Database and relaxing it with the learned potential PET-OMat"}, "values": {"refractive_index_at_long_wavelengths": 1.87, "electronic_permittivity": 3.5, "refractive_index_at_589_nm": 1.9, "refractive_index_at_589_nm_by_polarisation": {"at 37° from b": 1.89, "at 33° from a": 1.9, "at 43° from c": 1.92}, "birefringence_at_long_wavelengths": 0.031, "birefringence_at_589_nm": 0.028, "abbe_number": 39, "onset_of_direct_absorption_at_1_per_μm_eV": 4.08, "onset_above_band_gap_eV": 0.14, "onset_of_direct_absorption_at_10_per_μm_eV": 5.21, "direct_absorption_at_589_nm_per_μm": 0, "efficiency_of_an_ideal_solar_cell_0.5_μm_thick_by_direct_absorption_percent": 0.0}, "ground_state": {"method": "r²SCAN", "program": "dft", "energy_above_hull_meV_per_atom": 7, "magnetic_order": "none"}, "notes_on_the_results": {"notes": ["Every transition is moved up by 1.14 eV, which makes the least direct gap 3.96 eV, as in HSE06. That is also its band gap, to within 0.02 eV.", "The transition across r²SCAN's least direct gap, at Γ, is allowed: its Kane energy 2|p|²/m is 1.79 eV, as a mean over polarisations.", "Some polarisation reaches 1 per μm at 3.97 eV, and at 4.68 eV all of them do, a spread of 0.71 eV. The first polarisation lies at 47° from c and the last at 43° from c, 90° apart."]}, "run_times": {"this_property": ["HSE06 single point with band energies (40 atoms, 3×3×3 k-mesh, bands at 7 k-points): 36 s on 32 vCPUs (AMD EPYC).", "r²SCAN single point with independent-particle optics, 2 runs (40 atoms, 48 k-points): 31 s (1 k-point for the optics, 58 empty bands) and 20 min (103 empty bands) on 16 vCPUs (AMD EPYC).", "Together these used 5.8 vCPU-hours."]}}